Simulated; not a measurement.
{"formula": "KIBr6", "space_group": "P1", "property": "relaxed structure and formation energy", "method": {"name": "r²SCAN+rVV10", "program": "dft"}, "notes": ["DFT took every step of the relaxation. No distortion of lower symmetry was looked for, except any that an order of spins or orbitals brings, so the crystal may be unstable against one.", "The values with spin–orbit coupling rest on a further run, with no atom moved. All the others leave it out.", "The hull is built from a list of measured and predicted phases of these elements, in the same method. Most of those were relaxed by a learned potential and then loosely by DFT, which in a few left the potential's cell as it was.", "A label such as Br1 counts that element's sites, in the structure's order.", "The formation energy is relative to bcc K, solid I₂ and solid Br₂.", "The gap of a halide in r²SCAN+rVV10 is typically 25 to 35% too narrow, by our tests."], "caution": "Some of these results are doubtful; see the notes after them.", "values": {"formation_energy_eV_per_atom": -0.512, "energy_above_hull_meV_per_atom": 28, "cohesive_energy_eV_per_atom": 1.92, "band_gap_eV": 1.58, "gap_is_direct": false, "least_direct_gap_eV": 1.64, "density_g_per_cm3": 3.84, "volume_Å3_per_atom": 34.85, "magnetic_order": "none", "formation_energy_with_spin_orbit_eV_per_atom": -0.511, "band_gap_with_spin_orbit_eV": 1.54, "least_direct_gap_with_spin_orbit_eV": 1.6, "dimensions_of_bonding": 3, "is_polar": true, "nearest_neighbours_Å": {"Br–Br": 2.38, "I–Br": 2.65, "K–Br": 3.22}, "neighbours": {"K": "10 Br at 3.22 to 4.10 Å [1 more Br at 4.78 Å]", "I": "4 Br at 2.65 to 2.75 Å [IBr₄ square]", "Br1": "1 I at 2.75 Å, 1 Br at 3.06 Å and 2 K at 3.23 and 3.50 Å", "Br2": "1 I at 2.72 Å and 2 K at 3.41 and 3.50 Å", "Br3 and Br4": "2 Br (1 at 2.38 and 1 at 3.04 to 3.06 Å) and 2 K (1 at 3.22 to 3.35 and 1 at 3.82 to 4.10 Å)", "Br5": "1 I at 2.65 Å and 1 K at 3.26 Å", "Br6": "1 I at 2.67 Å, 1 Br at 3.04 Å (I–Br–Br 83°) and 1 K at 3.67 Å"}, "shortest_distances_of_other_pairs_Å": {"K–I": 4.19}, "lowest_mixture_of_other_formulas": [{"formula": "IBr3", "space_group": "P-1", "share_of_atoms": 0.5, "formation_energy_eV_per_atom": -0.043, "structure_is_by_analogy": true}, {"formula": "KBr3", "space_group": "Pnma", "share_of_atoms": 0.5, "formation_energy_eV_per_atom": -1.036, "structure_is_by_analogy": true}], "energy_above_that_mixture_meV_per_atom": 28, "lower_form_from_a_second_start": {"space_group": "P1", "cell": {"a": 4.732, "b": 7.033, "c": 11.297, "alpha": 126.69, "beta": 103.57, "gamma": 90.95}, "sites": [["K", "1a", 0, 0, 0], ["I", "1a", 1.3744, 0.7499, 0.2795], ["Br", "1a", 0.3464, 0.6085, -0.2228], ["Br", "1a", 0.644, 0.3793, 0.2344], ["Br", "1a", 0.725, 0.0341, 0.5799], ["Br", "1a", 1.043, 0.4679, 0.9805], ["Br", "1a", 1.1047, 1.1098, 0.3357], ["Br", "1a", 1.5021, 0.801, 0.6745]]}}, "structure": {"cell": {"a": 5.174, "b": 6.771, "c": 8.821, "alpha": 114.02, "beta": 90.37, "gamma": 98.01}, "sites": [["K", "1a", 0, 0, 0], ["I", "1a", 1.2782, 0.661, 0.298], ["Br", "1a", 0.4082, 0.68, 0.0017], ["Br", "1a", 0.5506, 0.323, 0.2327], ["Br", "1a", 0.5677, 0.0423, 0.7338], ["Br", "1a", 0.9281, 0.3335, 0.8319], ["Br", "1a", 0.9965, 0.9815, 0.3641], ["Br", "1a", 1.1556, 0.6355, 0.5833]], "relaxed_in": "r²SCAN+rVV10", "before_relaxation": {"source": "a calculated one from the Open Quantum Materials Database", "space_group": "P1", "cell": {"a": 6.265, "b": 6.951, "c": 8.844, "alpha": 108.53, "beta": 90.61, "gamma": 101.3}, "sites": [["K", "1a", 0, 0, 0], ["I", "1a", 0.9538, 0.5998, 0.326], ["Br", "1a", 0.0912, 0.5386, 0.0125], ["Br", "1a", 0.215, 0.3456, 0.3537], ["Br", "1a", 0.3612, 0.0298, 0.7301], ["Br", "1a", 0.6937, 0.2725, 0.8623], ["Br", "1a", 0.696, 0.8451, 0.2709], ["Br", "1a", 0.8156, 0.6335, 0.611]]}}, "notes_on_the_results": {"notes": ["The crystal's relaxation moved far from the starting structure.", "Started from a learned potential's guess instead, DFT relaxes the crystal into another form, with space group P1 and 35.88 Å³ per atom, which is 5 meV per atom lower.", "Neighbours in that form: K has 8 Br at 3.23 to 3.63 Å. I has 4 Br at 2.65 to 2.74 Å [IBr₄ square]. Br1 has 1 Br at 2.44 Å and 2 K at 3.23 and 3.36 Å. Br2 and Br4 have 1 I at 2.68 to 2.74 Å and 2 K at 3.28 to 3.63 Å. Br3 has 1 I at 2.72 Å and 1 Br at 2.74 Å (I–Br–Br 99°). Br5 has 1 I at 2.65 Å and 1 K at 3.29 Å. Br6 has 2 Br at 2.44 and 2.74 Å (175° apart) and 1 K at 3.27 Å.", "The other values and the later notes are of the crystal, and not of that form.", "Another structure of this formula, one built by analogy with a form of KAuBr₆, in space group P-1, lies 21 meV per atom below the crystal. That structure has a formation energy of −0.532 eV per atom and 35.4 Å³ per atom, and is listed with 8 atoms in its primitive cell. On its own mesh of k-points, that structure's gap is 2.0 eV in r²SCAN+rVV10.", "No moments survive from a start with parallel spins.", "The band gap is indirect, from the zone-boundary point k = (0.5, 0, 0) to the zone-boundary point k = (0, 0.5, −0.5). The least direct gap lies at the zone-boundary point k = (0.5, 0, −0.5). Here k is in the reciprocal axes of the conventional cell."], "on_the_method": {"known_error": "On compounds with a large volume per atom in our tests, it missed measured formation enthalpies by 0.06 eV per atom and volumes by 1.7% on average. Its competing phases and elements may have used any of our builds. Put on one zero, their energies agreed within 0.13 meV per atom in nine of ten, but about one magnetic run in fifty ended in another state."}}, "run_times": {"relaxation_and_ground_state": ["The learned potential PET-MAD, first guess at the structure, which DFT may not use (8 atoms): 18 s on 4 vCPUs (AMD EPYC).", "r²SCAN+rVV10 single point, 2 runs (8 atoms): 10 s (24 k-points) and 31 s (32 k-points, spin-polarised) on 4 vCPUs (Intel Xeon).", "r²SCAN+rVV10 single point, 2 runs (8 atoms): 12 s (160 k-points) and 13 s (36 k-points, spin-polarised) on 16 vCPUs (Intel Xeon).", "r²SCAN+rVV10 relaxation, 7 runs (8 atoms): from 6 s (24 k-points, 2 steps) to 39 s (144 k-points, 7 steps) on 16 vCPUs (Intel Xeon), summing to 2.3 min.", "r²SCAN+rVV10 single point with band energies (8 atoms, 45 k-points, bands at 100 k-points): 10 s on 16 vCPUs (Intel Xeon).", "r²SCAN+rVV10 single point with band energies (8 atoms, 45 k-points, bands at 36 k-points): 23 s on 4 vCPUs (Intel Xeon).", "r²SCAN+rVV10+SOC single point with band energies (8 atoms, 24 k-points, bands at 13 k-points): 26 s on 16 vCPUs (Intel Xeon).", "Together these used 59 vCPU-minutes."]}}